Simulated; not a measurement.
{"formula": "PuPt5", "space_group": "P6/mmm", "property": "a calculation that gave no result", "of": {"calculation": "a slab", "settings": {"faces": 3, "most_electrons": 2100, "hybrid_electrons": 1200, "states": true, "thickness": 12, "hybrid": false}, "face": "(1 0 -1 0)"}, "method": {"name": "a slab, for the crystal as relaxed in r²SCAN", "program": "dft"}, "notes": ["The remaining notes are on the crystal's structure and ground state.", "A partly filled 5f shell has several states in r²SCAN, and a calculation can end in one that is up to 0.1 eV per atom above the lowest, with another gap and another ranking of the magnetic orders. In our tests, r²SCAN's volumes for metals with moments on plutonium ran from 6% too small to 10% too large.", "The ground state's moments on plutonium are the spins alone, without the orbital moments that spin–orbit coupling brings. The real moments on plutonium, and their order, may be quite different, and in many such metals they vanish.", "DFT can miss strong correlation in the 5f bands of plutonium, so the real states at the Fermi level may be quite different.", "r²SCAN can give a metal moments that are too large, or that the real one lacks, and can choose the wrong order."], "caution": "The crystal's structure or ground state is in some doubt; see the notes after the results.", "structure": {"cell": {"a": 5.359, "c": 4.41}, "sites": [["Pu", "1a", 0, 0, 0], ["Pt", "2c", "1/3", "2/3", 0], ["Pt", "3g", 0.5, 0, 0.5]], "relaxed_in": "r²SCAN", "starting_structure": "a calculated one from the Materials Project"}, "ground_state": {"method": "r²SCAN", "program": "dft", "energy_above_hull_meV_per_atom": 0, "magnetic_order": "antiferromagnetic"}, "notes_on_the_results": {"notes": ["The slab of (1 0 -1 0) gave no values. A run needed more time or memory than it was given.", "The remaining notes are on the crystal's structure and ground state.", "In its magnetic order, a distortion strains the crystal by up to 0.3% and shifts atoms by up to 0.01 Å, which is averaged out in the structure that is given.", "Spin–orbit coupling takes the ground state's density of states at the Fermi level from 0.87 to 1.20 per eV per atom. So large a change may come from a sharp peak, and is then unreliable."]}, "run_times": {"this_calculation": ["The learned potential PET-OMat, first guess at the structure, which DFT may not use (12 atoms): 8 s on 4 vCPUs (AMD EPYC).", "The learned potential PET-OMat, screening and relaxations of candidate slabs, 3 runs (at most 96 atoms): from 48 s (1 face) to 5.1 min (12 faces) on 16 vCPUs, summing to 7.0 min.", "r²SCAN relaxation in a fixed cell, with its SCF unconverged, 2 runs (spin-polarised, cell with vacuum): 11 min (24 atoms, 49 k-points) and 28 min (36 atoms, 36 k-points) on 16 vCPUs (AMD EPYC).", "r²SCAN relaxation in a fixed cell, unfinished (36 atoms, 36 k-points, spin-polarised, cell with vacuum): 5.0 h on 32 vCPUs (AMD EPYC).", "r²SCAN relaxation in a fixed cell, 2 runs (spin-polarised, cell with vacuum): 56 min (36 atoms, 28 k-points, 10 steps) and 2.0 h (48 atoms, 21 k-points, 7 steps) on 16 vCPUs (AMD EPYC).", "r²SCAN relaxation in a fixed cell (24 atoms, 49 k-points, spin-polarised, cell with vacuum, 6 steps): 52 min on 32 vCPUs (Intel Xeon).", "r²SCAN single point, 2 runs (spin-polarised): 2.0 min (12 atoms, 11×11×11 k-mesh) and 42 min (36 atoms, 66 k-points, cell with vacuum) on 16 vCPUs (AMD EPYC).", "r²SCAN single point, 2 runs (spin-polarised): 6.9 min (24 atoms, 121 k-points, cell with vacuum) and 38 min (12 atoms, 990 k-points) on 32 vCPUs.", "r²SCAN single point, with its SCF unconverged (12 atoms, 990 k-points, spin-polarised): 12 min on 16 vCPUs (AMD EPYC).", "r²SCAN single point, with its SCF unconverged, 2 runs (48 atoms, 55 k-points, spin-polarised, cell with vacuum): 66 min to 1.9 h each on 32 vCPUs (AMD EPYC).", "r²SCAN single point, out of memory (48 atoms, 55 k-points, spin-polarised, cell with vacuum): 5 s on 32 vCPUs (AMD EPYC).", "Together these used 381 vCPU-hours."]}}